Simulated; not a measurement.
{"formula": "Cu3InTiTe4", "space_group": "P2_1/m", "property": "electric field gradients and quadrupole couplings", "method": {"name": "r²SCAN+rVV10", "program": "dft", "known_error": "In our tests on 74 crystals, 83 quadrupole couplings of various elements lay typically 10% from the measured ones, and within 25% four times in five, though small ones can be far off."}, "notes": ["The gradients are for atoms at rest. Vzz is the tensor's principal value of largest size. A coupling is the size of eQVzz/h, for the isotope's tabulated quadrupole moment Q (Stone, IAEA, INDC(NDS)-0833, 2021). A site's number counts its element's sites in the structure's order.", "Spin–orbit coupling is left out, which can move the gradients at and beside In and Te. In our tests it moved some heavy elements' by next to nothing, and Bi's in Bi₂Se₃ by over half.", "The remaining notes are on the crystal's structure and ground state.", "r²SCAN+rVV10 puts Cu's and Ag's filled d levels too high, so such a compound's gap is typically 0.6 to 1.1 eV too narrow, and can close."], "values": {"sites": {"Cu1": {"Vzz_1e21_V_per_m2": 1.49, "asymmetry": 0.19, "Vzz_axis": "at 54° to its shortest bond (to Te)", "isotope": "63Cu", "quadrupole_coupling_size_MHz": 7.92, "highest_NQR_line_MHz": 3.98}, "Cu2": {"Vzz_1e21_V_per_m2": 1.8, "asymmetry": 0.56, "Vzz_axis": "at 77° to its shortest bond (to Cu)", "isotope": "63Cu", "quadrupole_coupling_size_MHz": 9.57, "highest_NQR_line_MHz": 5.02}, "In": {"Vzz_1e21_V_per_m2": -3.81, "asymmetry": 0.76, "isotope": "115In", "quadrupole_coupling_size_MHz": 71.2, "highest_NQR_line_MHz": 11.3}, "Ti": {"Vzz_1e21_V_per_m2": -0.53, "asymmetry": 0.52, "isotope": "49Ti", "quadrupole_coupling_size_MHz": 3.15, "highest_NQR_line_MHz": 0.657}, "Te1": {"Vzz_1e21_V_per_m2": 16.8, "asymmetry": 0.35}, "Te2": {"Vzz_1e21_V_per_m2": -14.6, "asymmetry": 0.67}, "Te3": {"Vzz_1e21_V_per_m2": -17.7, "asymmetry": 0.22}}}, "structure": {"cell": {"a": 5.996, "b": 8.028, "c": 10.126, "beta": 105.12}, "sites": [["Cu", "2e", 0.1653, 0.25, 0.3146], ["Cu", "4f", 0.2123, 0.009, 0.4991], ["In", "2e", 0.7214, 0.25, 0.9084], ["Ti", "2e", 0.6513, 0.25, 0.2905], ["Te", "2e", 0.2944, 0.25, 0.0847], ["Te", "2e", 0.5326, 0.25, 0.5273], ["Te", "4f", 0.1049, 0.0146, 0.7305]], "relaxed_in": "r²SCAN+rVV10", "starting_structure": "a calculated one from the Open Quantum Materials Database"}, "ground_state": {"method": "r²SCAN+rVV10", "program": "dft", "energy_above_hull_meV_per_atom": 125, "magnetic_order": "none"}, "notes_on_the_results": {"notes": ["By Löwdin's projections, Cu1's d orbitals hold 9.79 electrons, and dxy + dx²−y² − (dxz + dyz)/2 − dz² is +0.02, with z along the axis of Vzz; Cu2's d orbitals hold 9.81 electrons, and dxy + dx²−y² − (dxz + dyz)/2 − dz² is 0.00, with z along the axis of Vzz. These counts move charge from anions to cations, so they compare only between sites with like neighbours, and to about 0.03 electron. A positive imbalance makes Vzz more positive, but uneven p orbitals, which aren't counted, often outweigh it."]}, "run_times": {"this_property": ["r²SCAN+rVV10 single point with electric field gradients (18 atoms, 90 k-points): 28 s on 16 vCPUs (Intel Xeon).", "r²SCAN+rVV10 single point (18 atoms, 90 k-points): 49 s on 16 vCPUs (Intel Xeon).", "Together these used 21 vCPU-minutes."]}}